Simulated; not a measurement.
{"formula": "C10H21Cl2N3OPt", "space_group": "P-1", "property": "relaxed structure and formation energy", "method": {"name": "r²SCAN+rVV10", "program": "dft", "known_error": "On molecular and organic crystals with hydrogen in our tests, none with a Hubbard U, it put 14 formation energies 0.1 eV per atom below their measured enthalpies, and made volumes 5% too small, on average. Its competing phases and elements may have used any of our builds. Put on one zero, their energies agreed within 0.13 meV per atom in nine of ten, but about one magnetic run in fifty ended in another state."}, "notes": ["The values with spin–orbit coupling rest on a further run, with no atom moved. All the others leave it out.", "The hull is built from a list of measured and predicted phases of these elements, in the same method. Most of those were relaxed by a learned potential and then loosely by DFT, which in a few left the potential's cell as it was.", "In our tests the cohesive energies of 22 transition metals missed by 0.4 eV per atom on average, and a compound carries its elements' errors in proportion.", "The formation energy leaves out zero-point energy, which matters with so much hydrogen, and in our tests those of compounds rich in N–H bonds lay 0.06 to 0.19 eV per atom below their measured enthalpies.", "The cohesive energy is relative to free atoms, and not to free molecules.", "An organic compound can lie far above the hull and still keep, since its bonds change only over high barriers.", "The groups are judged by their atoms' distances, and leave out bonds to metals.", "A label such as N1 counts that element's sites, in the structure's order.", "The formation energy is relative to N₂ molecules, H₂ molecules, fcc Pt, graphite, O₂ molecules and Cl₂ molecules.", "Our list of phases has no other structure of this formula, so none was compared.", "In a crystal of molecules, the gap in r²SCAN+rVV10 was typically 35 to 45% narrower than by G₀W₀ in our tests.", "With spin–orbit coupling a gap in r²SCAN+rVV10 is usually too narrow, so it needn't be nearer the real one than the gap without."], "caution": "Some of these results are doubtful; see the notes after them.", "structure": {"cell": {"a": 6.174, "b": 6.822, "c": 16.41, "alpha": 84.43, "beta": 100.76, "gamma": 92.16}, "sites": [["N", "2i", 0.1984, 0.2064, 0.2366], ["N", "2i", 0.2577, 0.1681, 0.4092], ["N", "2i", 0.2049, 0.7528, 0.0081], ["H", "2i", -0.0265, 0.6094, 0.5985], ["H", "2i", 0.0327, 0.5763, 0.762], ["H", "2i", 0.0594, 0.1919, 0.9396], ["H", "2i", 0.1337, 0.1769, 0.1766], ["H", "2i", 0.2204, 0.1071, 0.4646], ["H", "2i", 0.1924, 0.5044, 0.1899], ["H", "2i", 0.2239, 0.6439, 0.323], ["H", "2i", 0.291, 0.4459, 0.4569], ["H", "2i", 0.2686, 0.8294, 0.1302], ["H", "2i", 0.2244, 0.5505, 0.9212], ["H", "2i", 0.2429, 0.8029, 0.8834], ["H", "2i", 0.2636, 0.7751, 0.6663], ["H", "2i", 0.4558, 0.6589, 0.1076], ["H", "2i", 0.4731, 0.9111, 0.0711], ["H", "2i", 0.4705, 0.0233, 0.2455], ["H", "2i", 0.5244, -0.0155, 0.4102], ["H", "2i", 0.4696, 0.6921, 0.953], ["H", "2i", 0.5007, 0.2634, 0.1968], ["H", "2i", 0.5953, 0.2004, 0.4632], ["H", "2i", 0.3924, 0.4691, 0.6145], ["H", "2i", 0.428, 0.4441, 0.7233], ["Pt", "2i", -0.068, 0.9821, 0.6809], ["C", "2i", 0.0123, 0.2321, -0.0027], ["C", "2i", 0.1455, 0.4149, 0.2432], ["C", "2i", 0.2021, 0.3807, 0.4014], ["C", "2i", 0.2682, 0.4898, 0.324], ["C", "2i", 0.2902, 0.6957, 0.9372], ["C", "2i", 0.3594, 0.7899, 0.0833], ["C", "2i", 0.4409, 0.1788, 0.2487], ["C", "2i", 0.4953, 0.1419, 0.4078], ["C", "2i", 0.5164, 0.4711, 0.3293], ["C", "2i", 0.5606, 0.2522, 0.3303], ["O", "2i", 0.1505, 0.2599, 0.0604], ["Cl", "2i", 0.0532, 0.1937, 0.5781], ["Cl", "2i", 0.1355, 0.144, 0.7891]], "relaxed_in": "r²SCAN+rVV10", "before_relaxation": {"source": "a measured one from the Crystallography Open Database", "space_group": "P-1", "cell": {"a": 6.403, "b": 6.731, "c": 16.885, "alpha": 91.57, "beta": 94.72, "gamma": 92.84}, "sites": [["N", "2i", 0.1462, 0.1902, 0.237], ["N", "2i", 0.1686, 0.1764, 0.4014], ["N", "2i", 0.1775, 0.7438, 0.0024], ["H", "2i", 0.026, 0.5941, 0.6003], ["H", "2i", 0.0466, 0.5794, 0.7516], ["H", "2i", 0.0961, 0.2176, 0.9586], ["H", "2i", 0.0971, 0.1524, 0.1864], ["H", "2i", 0.1312, 0.1287, 0.4484], ["H", "2i", 0.1555, 0.4822, 0.2065], ["H", "2i", 0.182, 0.6341, 0.3321], ["H", "2i", 0.1892, 0.4578, 0.4491], ["H", "2i", 0.2094, 0.7772, 0.1202], ["H", "2i", 0.2435, 0.5848, 0.9067], ["H", "2i", 0.2606, 0.815, 0.8948], ["H", "2i", 0.3675, 0.7701, 0.6732], ["H", "2i", 0.3771, 0.6431, 0.0866], ["H", "2i", 0.3979, 0.8747, 0.079], ["H", "2i", 0.4013, 0.0192, 0.2424], ["H", "2i", 0.4216, 0.0058, 0.3949], ["H", "2i", 0.4375, 0.713, 0.9463], ["H", "2i", 0.4442, 0.2237, 0.2028], ["H", "2i", 0.4749, 0.203, 0.446], ["H", "2i", 0.486, 0.4727, 0.619], ["H", "2i", 0.4958, 0.4623, 0.7123], ["Pt", "2i", 0.0055, 0.9829, 0.6872], ["C", "2i", 0.0298, 0.2375, 0.0049], ["C", "2i", 0.1037, 0.4067, 0.2496], ["C", "2i", 0.1242, 0.3919, 0.4008], ["C", "2i", 0.208, 0.492, 0.3285], ["C", "2i", 0.2894, 0.7113, 0.9314], ["C", "2i", 0.3009, 0.7612, 0.0785], ["C", "2i", 0.3783, 0.1604, 0.246], ["C", "2i", 0.3984, 0.1471, 0.3979], ["C", "2i", 0.4462, 0.4699, 0.3315], ["C", "2i", 0.4812, 0.2472, 0.3255], ["O", "2i", 0.1402, 0.2448, 0.0687], ["Cl", "2i", 0.1642, 0.1664, 0.592], ["Cl", "2i", 0.1919, 0.1573, 0.7931]]}}, "values": {"formation_energy_eV_per_atom": -0.272, "energy_above_hull_meV_per_atom": 143, "cohesive_energy_eV_per_atom": 4.27, "band_gap_eV": 3.7, "gap_is_direct": true, "least_direct_gap_eV": 3.7, "density_g_per_cm3": 2.29, "volume_Å3_per_atom": 8.89, "magnetic_order": "none", "formation_energy_with_spin_orbit_eV_per_atom": -0.27, "band_gap_with_spin_orbit_eV": 3.47, "least_direct_gap_with_spin_orbit_eV": 3.47, "covalent_groups_of_non_metals_per_formula_unit": {"C7H14N2": 1, "C3H7NO": 1}, "dimensions_of_bonding": 0, "is_polar": false, "nearest_neighbours_Å": {"N–H": 1.03, "H–C": 1.09, "C–O": 1.24, "N–C": 1.33, "N–Pt": 2.03, "Pt–Cl": 2.32}, "neighbours": {"N1 and N2": "1 H at 1.03 Å, 2 C at 1.49 Å (C–N–C 111°) and 1 Pt at 2.03 to 2.04 Å", "N3": "3 C (1 at 1.33 and 2 at 1.45 Å)", "H1, H2, H3, H6, H7, H8, H9, H10, H11, H12, H13, H14, H15, H16, H17, H18, H19, H20 and H21": "1 C at 1.09 to 1.10 Å", "H4": "1 N at 1.03 Å, facing 1 O at 1.96 Å (N–H···O 142°)", "H5": "1 N at 1.03 Å, facing 1 Cl at 2.42 Å (N–H···Cl 140°)", "Pt": "2 N at 2.03 and 2.04 Å (86° apart) and 2 Cl at 2.32 Å [PtN₂Cl₂ square, angles 86 to 94°]", "C1": "1 H at 1.10 Å, 1 O at 1.24 Å and 1 N at 1.33 Å (O–C–N 124°)", "C2, C3, C7 and C8": "2 H at 1.09 to 1.10 Å (107 to 109° apart), 1 N at 1.49 Å and 1 C at 1.52 to 1.53 Å (N–C–C 111 to 112°)", "C4 and C10": "1 H at 1.09 to 1.10 Å and 3 C at 1.52 to 1.53 Å", "C5 and C6": "3 H at 1.09 Å and 1 N at 1.45 Å", "C9": "2 H at 1.09 Å (106° apart) and 2 C at 1.53 Å (C–C–C 107°)", "O": "1 C at 1.24 Å", "Cl1 and Cl2": "1 Pt at 2.32 Å"}, "lowest_mixture_of_other_formulas": [{"formula": "NH4Cl", "space_group": "P-43m", "share_of_atoms": 0.316, "formation_energy_eV_per_atom": -0.706, "structure_is_from": "the Materials Project"}, {"formula": "CH4", "space_group": "I-43m", "share_of_atoms": 0.263, "formation_energy_eV_per_atom": -0.258, "structure_is_from": "the Materials Project"}, {"formula": "C", "share_of_atoms": 0.21}, {"formula": "NH3·H2O", "space_group": "Pbca", "share_of_atoms": 0.184, "formation_energy_eV_per_atom": -0.675}, {"formula": "Pt", "share_of_atoms": 0.026}], "energy_above_that_mixture_meV_per_atom": 143}, "measured": ["Measured at 100 K: a = 6.403 Å, b = 6.731 Å, c = 16.885 Å, α = 91.57°, β = 94.72° and γ = 92.84° (Cui et al., Inorganic chemistry, 2014; COD 4337862). The relaxed volume is 6.7% smaller. In the measured cell, the relaxed fractional coordinates put the farthest atom 0.80 Å from its measured place."], "notes_on_the_results": {"notes": ["DFT reaches this structure both by itself and after a learned potential has taken the relaxation's first steps. No distortion of lower symmetry was looked for, except any that an order of spins or orbitals brings, so the crystal may be unstable against one.", "The crystal's relaxation moved far from the starting structure.", "Its volume ends 7% smaller than in the measured structure from which it began. The calculation leaves out thermal and zero-point expansion.", "The strongest bonds, judged by their lengths, form separate PtC₇N₂H₁₄Cl₂ and C₃H₇ON groups, and the shortest contact between those is H–O at 1.96 Å. Between atoms other than H it is N–O at 2.84 Å.", "No moments survive from a start with parallel spins.", "The band gap is direct, at the zone-boundary point k = (−0.5, 0.5, 0.5). Here k is in the reciprocal axes of the conventional cell."]}, "run_times": {"relaxation_and_ground_state": ["The learned potential PET-MAD, first guess at the structure, which DFT may not use (76 atoms): 34 s on 4 vCPUs (Intel Xeon).", "r²SCAN+rVV10 single point, 3 runs (76 atoms): from 11 s (12 k-points) to 21 s (16 k-points, spin-polarised) on 16 vCPUs (AMD EPYC), summing to 46 s.", "r²SCAN+rVV10 relaxation, 5 runs (76 atoms): from 8 s (16 k-points, 2 steps) to 41 s (12 k-points, 16 steps) on 16 vCPUs, summing to 2.2 min.", "r²SCAN+rVV10 single point with band energies, 3 runs (76 atoms, 16 k-points): from 14 s (bands at 15 k-points) to 44 s (bands at 61 k-points) on 16 vCPUs, summing to 75 s.", "r²SCAN+rVV10+SOC single point with band energies, 2 runs (76 atoms, 12 k-points): 19 s (bands at 12 k-points) and 29 s (with a search for the band edges over many further k-points) on 16 vCPUs (AMD EPYC).", "Together these used 83 vCPU-minutes."]}}